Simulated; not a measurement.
{"formula": "NiPu2ZrS5", "space_group": "Cmc2_1", "property": "plasma frequency and Fermi velocity", "method": {"name": "r²SCAN", "program": "The DFT code and BoltzTraP2 26.3.1", "known_error": "In our tests on 28 metals, its plasma frequencies missed the measured ones by 13% in the median and were mostly too high, most of all in the magnets Fe and FeSn, at 1.7 and 2.6 times the measured."}, "notes": ["BoltzTraP2 interpolated the bands from 481 irreducible k-points. The sums over the Fermi surface are at 300 K, without spin–orbit coupling. The plasma frequency is Drude's, unscreened. All electrons are taken to have one mean free path λ, which isn't calculated. Correlations that make electrons heavier are left out.", "In reality an actinide's 5f bands are much changed by spin–orbit coupling and by correlation, which are left out, so these figures are only a rough guide wherever those bands reach the Fermi level.", "These are the figures of the magnetic order that is given, and can change much with that order.", "The remaining notes are on the crystal's structure and ground state.", "A partly filled 5f shell has several states in r²SCAN, and a calculation can end in one that is up to 0.1 eV per atom above the lowest, with another gap and another ranking of the magnetic orders. In our tests, r²SCAN's volumes for metals with moments on plutonium ran from 6% too small to 10% too large.", "The ground state's moments on plutonium are the spins alone, without the orbital moments that spin–orbit coupling brings. The real moments on plutonium, and their order, may be quite different, and in many such metals they vanish.", "DFT can miss strong correlation in the 5f bands of plutonium, so the real states at the Fermi level may be quite different.", "r²SCAN can give a metal moments that are too large, or that the real one lacks, and can choose the wrong order."], "caution": "Some of these results are doubtful; see the notes after them.", "values": {"plasma_frequency_eV": 0.26, "rms_fermi_velocity_1e5_m_per_s": 1.0, "resistivity_times_mean_free_path_1e-16_ohm_m2": 780, "lowest_plasma_frequency_eV": 0.12, "highest_plasma_frequency_eV": 0.37, "resistivity_times_mean_free_path_along_best_axis_1e-16_ohm_m2": 435, "resistivity_times_mean_free_path_along_worst_axis_1e-16_ohm_m2": null}, "structure": {"cell": {"a": 3.737, "b": 16.276, "c": 11.587}, "sites": [["Ni", "4a", 0, 0.0632, 0], ["Pu", "4a", 0, 0.3791, 0.2771], ["Pu", "4a", 0, 0.3934, 0.9254], ["Zr", "4a", 0, 0.3242, 0.5992], ["S", "4a", 0, 0.0001, 0.8324], ["S", "4a", 0, 0.1606, 0.5984], ["S", "4a", 0, 0.193, 0.9442], ["S", "4a", 0, 0.1943, 0.2581], ["S", "4a", 0, 0.4775, 0.597]], "relaxed_in": "r²SCAN", "starting_structure": "a calculated one from the Alexandria database"}, "ground_state": {"method": "r²SCAN", "program": "dft", "energy_above_hull_meV_per_atom": 2, "magnetic_order": "antiferromagnetic", "kind_of_order_is_decided_in_this_method": false}, "notes_on_the_results": {"notes": ["The plasma frequency is 0.37 eV along a, 0.23 along c and 0.12 along b, with a root mean square of 0.26. On their own k-mesh, these sums have 0.051 states per eV and atom at the Fermi level.", "The resistivity times λ is 435 × 10⁻¹⁶ Ω m² along a, 834 along c and 2900 along b, with a harmonic mean of 780. A product of over 999 isn't given as a value, since it is only rough, and the k-mesh's noise can make it far too low.", "A plasma frequency under 0.2 eV may be mostly the k-mesh's noise.", "In this method it has few carriers, whose number rests on a slight overlap of the bands, so these figures are only rough.", "The remaining notes are on the crystal's structure and ground state.", "The magnetic order is undecided, since the lowest states are too close to rank with confidence.", "The ground state's bands, in r²SCAN, touch or overlap only slightly, and that functional can close a real gap.", "Spin–orbit coupling takes the ground state's density of states at the Fermi level from 0.09 to 0.20 per eV per atom."]}, "run_times": {"this_property": ["r²SCAN single point with band energies, 6 runs (18 atoms, 270 k-points, spin-polarised): from 3.5 min (bands at 69 k-points) to 13 min (bands at 320 k-points) on 16 vCPUs, summing to 38 min.", "BoltzTraP2, band interpolation and Boltzmann transport, 3 runs (18 atoms, 20 bands): from 5 s (180 irreducible k-points) to 8 s (481 irreducible k-points) on 4 vCPUs (Intel Xeon), summing to 19 s.", "Together these used 10 vCPU-hours."]}}